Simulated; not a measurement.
{"formula": "Ni20AlB14", "space_group": "Fm-3m", "property": "relaxed structure and formation energy", "method": {"name": "r²SCAN", "program": "dft", "known_error": "On alloys and other crystals with few anions or none in our tests, it missed measured formation enthalpies by 0.05 eV per atom and volumes by 1.5% on average. Its competing phases and elements may have used one too. Put on one zero, their energies agreed within 0.13 meV per atom in nine of ten, but about one magnetic run in fifty ended in another state."}, "notes": ["A learned potential took the relaxation's first steps, and DFT finished it. No distortion of lower symmetry was looked for, except any that an order of spins or orbitals brings, so the crystal may be unstable against one.", "The hull is built from a list of measured and predicted phases of these elements, in the same method. Most of those were relaxed by a learned potential and then loosely by DFT, which in a few left the potential's cell as it was.", "In our tests the cohesive energies of 22 transition metals missed by 0.4 eV per atom on average, and a compound carries its elements' errors in proportion.", "The states at the Fermi level are averaged over about 0.1 eV.", "A label such as Ni1 counts that element's sites, in the structure's order.", "The formation energy is relative to ferromagnetic fcc Ni, fcc Al and α-rhombohedral B.", "Our list of phases has no other structure of this formula, so none was compared."], "structure": {"cell": {"a": 10.579}, "sites": [["Ni", "32f", 0.3784, 0.3784, 0.3784], ["Ni", "48h", 0, 0.1672, 0.1672], ["Al", "4a", 0, 0, 0], ["B", "24e", 0.2765, 0, 0], ["B", "32f", 0.1895, 0.1895, 0.1895]], "relaxed_in": "r²SCAN", "before_relaxation": {"source": "a calculated one from the Materials Project", "space_group": "Fm-3m", "cell": {"a": 10.657}, "sites": [["Ni", "32f", 0.3785, 0.3785, 0.3785], ["Ni", "48h", 0, 0.1671, 0.1671], ["Al", "4a", 0, 0, 0], ["B", "24e", 0.2762, 0, 0], ["B", "32f", 0.1899, 0.1899, 0.1899]]}}, "values": {"formation_energy_eV_per_atom": -0.278, "energy_above_hull_meV_per_atom": 32, "cohesive_energy_eV_per_atom": 5.52, "band_gap_eV": 0.0, "states_at_fermi_level_per_eV_per_atom": 0.62, "unenhanced_sommerfeld_coefficient_mJ_per_K2_per_mol_of_atoms": 1.46, "density_g_per_cm3": 7.59, "volume_Å3_per_atom": 8.46, "magnetic_order": "none", "dimensions_of_bonding": 3, "is_polar": false, "nearest_neighbours_Å": {"B–B": 1.81, "Ni–B": 2.03, "Ni–Al": 2.5}, "neighbours": {"Ni1": "6 B (3 at 2.11 and 3 at 2.24 Å) and 9 Ni (3 at 2.57 and 6 at 2.62 Å)", "Ni2": "4 B (2 at 2.03 and 2 at 2.11 Å), 9 Ni (1 at 2.48, 4 at 2.50 and 4 at 2.62 Å) and 1 Al at 2.50 Å", "Al": "12 Ni at 2.50 Å [cuboctahedron]", "B1": "8 Ni at 2.11 Å", "B2": "3 B at 1.81 Å and 6 Ni (3 at 2.03 and 3 at 2.24 Å)"}, "lowest_mixture_of_other_formulas": [{"formula": "Ni12AlB8", "space_group": "Cmce", "share_of_atoms": 0.6, "formation_energy_eV_per_atom": -0.328, "structure_is_from": "the Materials Project"}, {"formula": "Ni4B3", "space_group": "Pnma", "share_of_atoms": 0.4, "formation_energy_eV_per_atom": -0.283, "structure_is_from": "the Materials Project"}], "energy_above_that_mixture_meV_per_atom": 32}, "notes_on_the_results": {"notes": ["The relaxed crystal is itself among the listed phases, one from the Materials Project, and the Materials Project or the COD lists a sample in its space group.", "No lower state came from starting with parallel or opposed spins."]}, "run_times": {"relaxation_and_ground_state": ["The learned potential PET-OMat, first guess at the structure, which DFT may not use (35 atoms): 12 s on 4 vCPUs (AMD EPYC).", "r²SCAN single point, 3 runs (35 atoms): from 15 s (5×5×5 k-mesh, light settings) to 19 s (3×3×3 k-mesh, spin-polarised) on 4 vCPUs (AMD EPYC), summing to 52 s.", "r²SCAN single point, 11 runs: from 8 s to 69 s (both of those: 35 atoms, 5×5×5 k-mesh, spin-polarised, light settings) on 16 vCPUs (AMD EPYC), summing to 5.8 min.", "r²SCAN relaxation (35 atoms, 5×5×5 k-mesh, 6 steps): 17 s on 16 vCPUs (AMD EPYC).", "r²SCAN single point with band energies (35 atoms, 6×6×6 k-mesh, bands at 47 k-points): 22 s on 16 vCPUs (AMD EPYC).", "Together these used 1.8 vCPU-hours."]}}